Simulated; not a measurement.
{"formula": "CaPt2Si2", "space_group": "P4/nmm", "property": "surface energy and work function", "of": {"face": "(1 0 0)", "termination": "CaPt2Si2, with CaPt2Si2 at 2.09 Å beneath it as cut"}, "method": {"name": "r²SCAN on a slab", "program": "dft", "known_error": "In our r²SCAN tests, work functions were 0.2 eV too low on average and up to 0.7 (37 faces of 16 crystals), and five elements' mean surface energies within 21% of measurement; compounds' are untested."}, "notes": ["The surface stress is rough: in our test on one face of a metal, it went from 0.8 to 1.9 N/m with the mesh and the thickness.", "The cut breaks 14.4 Ca–Pt (3.18 to 3.28 Å), 14.4 Ca–Si (3.20 to 3.21 Å), 9.6 Pt–Si (2.44 to 2.46 Å) and 4.8 Pt–Pt (2.96 Å) bonds per nm², for the two new faces together.", "The slab is bare and stoichiometric. A learned potential (PET-OMat) chose its cut and starting positions, from which r²SCAN relaxed it. A reconstruction may have been missed, and no other thickness was tried.", "The values leave out spin–orbit coupling."], "values": {"surface_energy_J_per_m2": 1.09, "work_function_eV": 4.06, "tensile_surface_stress_averaged_over_directions_N_per_m": 1.9, "outer_atoms_move_out_from_slab_middle_A": {"Ca": -0.03, "Pt": {"least": -0.36, "greatest": 0.01}, "Si": 0.05}}, "structure": {"origin_choice": 2, "cell": {"a": 4.181, "c": 9.94}, "sites": [["Ca", "2c", 0.25, 0.25, 0.2549], ["Pt", "2a", 0.75, 0.25, 0], ["Pt", "2c", 0.25, 0.25, 0.6264], ["Si", "2b", 0.75, 0.25, 0.5], ["Si", "2c", 0.25, 0.25, 0.8686]], "relaxed_in": "r²SCAN", "starting_structure": "a calculated one from the Open Quantum Materials Database", "slab": {"atoms": 30, "thickness_A": 12.5, "surface_cell": {"a": 4.18, "b": 9.94, "gamma": 90.0}}}, "ground_state": {"method": "r²SCAN", "program": "dft", "energy_above_hull_meV_per_atom": 0, "magnetic_order": "none"}, "run_times": {"this_property": ["The learned potential PET-OMat, first guess at the structure, which DFT may not use (10 atoms): 9 s on 4 vCPUs (Intel Xeon).", "The learned potential PET-OMat, screening and relaxations of candidate slabs, 3 runs (at most 112 atoms): from 42 s (1 face) to 4.0 min (13 faces) on 16 vCPUs, summing to 5.5 min.", "r²SCAN relaxation in a fixed cell, 5 runs (cell with vacuum): from 24 s (30 atoms, 36 k-points, 6 steps) to 45 s (30 atoms, 36 k-points, 5 steps) on 16 vCPUs, summing to 3.0 min.", "r²SCAN single point, 9 runs: from 8 s (10 atoms, 1,183 k-points) to 72 s (30 atoms, 78 k-points, cell with vacuum) on 16 vCPUs, summing to 4.3 min.", "Together these used 3.4 vCPU-hours.", "These runs were for 5 cuts of its faces together."]}}